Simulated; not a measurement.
{"material": "A free film of polar orthorhombic (Pca2₁) HfO2 with (111) faces, 5 layers of cations thick, at its crystal's own lattice, with 1 × (OH⁻ added on the polarisation's positive face and H⁺ added on its negative one) in the cell", "series": ["A free film of polar orthorhombic (Pca2₁) HfO2 with (111) faces, 5 layers of cations thick, at its crystal's own lattice. What changes is what cancels the polarisation's bound charge.", "A free film of a compound in the phase polar orthorhombic (Pca2₁) with (111) faces, 5 layers of cations thick, at its crystal's own lattice, with 1 × (OH⁻ added on the polarisation's positive face and H⁺ added on its negative one) in the cell. What changes is the compound.", "A free film of polar orthorhombic (Pca2₁) HfO2 with (111) faces, at its crystal's own lattice, with 1 × (OH⁻ added on the polarisation's positive face and H⁺ added on its negative one) in the cell. What changes is the thickness.", "A free film of polar orthorhombic (Pca2₁) HfO2 with (111) faces, 5 layers of cations thick, with 1 × (OH⁻ added on the polarisation's positive face and H⁺ added on its negative one) in the cell. What changes is the strain.", "A free film of polar orthorhombic (Pca2₁) HfO2 with (111) faces, 5 layers of cations thick, at its crystal's own lattice, with n × (OH⁻ added on the polarisation's positive face and H⁺ added on its negative one) in the cell. What changes is the number n."], "method": "Plane-wave PAW DFT in VASP 6.6.1, with static nuclei and a 600 eV cutoff, on a neutral periodic film of Hf20O41H2 with 14 Å of vacuum and a dipole correction. It was cut from the crystal's r²SCAN+rVV10 structure (indexed on a cell of 5.225, 5.015 and 5.038 Å at 90.0°, 90.0° and 90.0°), with a face of 7.108 × 7.242 Å at 60.8°. Energies are on a 1×2 k-mesh that is shifted off Γ. Levels are on a 2×2 one with Γ, which can miss a band's edge, and so are HSE06's energies, as differences from r²SCAN+rVV10's. One-shot HSE06 is HSE06's energy and levels on r²SCAN+rVV10's orbitals, without self-consistency. There is no vibrational energy, substrate or electrode. The learned potential PET-MAD, with an electrostatic term of ours, relaxed 792 arrangements of a face on 1 cut of the crystal, with the inside held, and then 48 whole films. It also relaxed 2 starts made from the forms that like films take at another thickness or strain, in a smaller cell or in a like compound. With steps from PET-MAD, r²SCAN+rVV10 relaxed 3 structures, and this is the lowest that keeps the phase. The others ended +0.00 and +0.14 eV from it. No larger cell was searched, and no other phase unless this film or a like one fell into it. Every atom was free, with no symmetry. The other functionals' values are single points on that structure and on its crystal's. By our own marks, a film keeps its phase if at most a twentieth of its middle layers' bonds break, as few are new, and as vectors they lie within 0.35 Å of the crystal's on average. A bond that moves by over 1.2 Å counts as broken.", "known_errors": ["We have no measured energy for this sort of ending.", "The crystals' ionisation energies in HSE06, one-shot or self-consistent, against 9 from photoemission on oxides and GaN: 7% off on average (our mark is 10%), and 3 are too large in size; the changes between them are 71% off (mark 50%), and 24 of 27 go the right way. This missed our marks.", "A search with twice the effort, from another seed, found a lower form, by over 0.02 J/m², in 3 of 34 films with an ending or moved ions that keep their phase. The largest gain was 0.09 J/m², or 8% of their mean surface energy.", "The records give the forms so found, but a film with no such start may have missed as much.", "With hydrogen on the faces, the levels depend on which of several nearly tied arrangements is lowest. In 33 of our first 94 watered films with several forms, those within 0.1 eV of each other differed by over 0.5 eV in the vacuum's step, and by up to 1.9 eV, or 30% of an ionisation energy.", "In PBEsol, Quantum ESPRESSO's energies for each area differ from VASP's by 1.1% on average, in 82 of our bare films.", "On average over the 348 of our bare HfO2 films that had both, one-shot HSE06 differs from self-consistent HSE06 by 0.3% in the energy for each area, +0.05 eV (+0.6%) in the ionisation energy and +0.13 eV (+2.5%) in the gap.", "Another code, our DFT code, with its own PAW files, puts the polar, antipolar and tetragonal crystals' r²SCAN+rVV10 energies over the monoclinic's within 2.1 meV per cation of VASP's, and within 3.5%."], "thickness_at_the_crystal's_density_nm": 1.47, "r²SCAN+rVV10_phase": "Of the 53 bonds that its middle has as cut, it has broken 0, and it has made 0 new. As vectors they lie 0.03 Å from the crystal's. The coordination there is 6.8. So it keeps its phase.", "energies": {"about": "The film's energy over that of its crystal and the gases, for the area of its two faces, so it's their mean. The cell takes up 1 H2O, as free molecules at 0 K.", "surface_energy_J_per_m2": {"r²SCAN+rVV10": 1.283, "r²SCAN": 1.061, "PBEsol": 0.999, "LDA": 1.17, "one-shot HSE06": 0.973, "spread_as_percent_of_the_main_value": 24}, "the_compound's_usual_phase": "monoclinic (P2₁/c)", "the_film's_energy_over_that_phase's_crystal_and_the_gases_meV_per_cation": {"r²SCAN+rVV10": 404.6, "r²SCAN": 359.1, "PBEsol": 340.1, "LDA": 376.5, "one-shot HSE06": 344.5}, "its_own_crystal's_part_of_that_meV_per_cation": {"r²SCAN+rVV10": 44.8, "r²SCAN": 61.7, "PBEsol": 60.0, "LDA": 48.6, "one-shot HSE06": 71.9}, "energy_of_the_change_from_the_bare_film_eV": {"for": "each pair of charges", "r²SCAN+rVV10": -2.69, "r²SCAN": -2.473, "PBEsol": -2.371, "LDA": -2.797, "one-shot HSE06": -2.154, "methods_agree_on_the_sign": "yes"}}, "r²SCAN+rVV10_stress": {"about": "The film's stress beyond its crystal's, as the mean of its two faces. It's positive where a face would shrink, and x is along the cell's first axis.", "surface_stress_N_per_m": {"xx": 5.52, "yy": 2.99, "xy": 0.07}}, "r²SCAN+rVV10_polarisation": {"the_crystal's_bound_charge_by_formal_charges": "0.91 e on each face of the cell (33 μC/cm²), positive on the bottom", "opposite_charge_of_the_moved_ions_e": 1, "cations'_mean_shift_against_the_anions_along_x_y_and_the_normal_A": {"in_the_crystal": [0.204, -0.114, -0.168], "in_the_film's_middle": [0.204, -0.12, -0.181]}, "about_that_shift": "The film's is the crystal's, plus the mean change in each middle cation's offset from the centre of the 8 anions that are its nearest in the unstrained crystal. ", "that_shift_in_the_middle_along_the_crystal's_as_percent_of_it": 104}, "levels_eV": {"the_top's_vacuum_over_the_bottom's": {"r²SCAN+rVV10": -0.48, "r²SCAN": -0.48, "PBEsol": -0.45, "LDA": -0.44}, "about_the_edges": "Against the vacuum beside each face. The film's own edges are its last filled and first empty levels, wherever in the film they lie. The crystal's edges are those of the bulk, placed by the mean potential at the middle layers' cations, so they leave out surface states and confinement.", "the_film's_own_edges": {"r²SCAN+rVV10": {"top": {"ionisation_energy": 6.02, "electron_affinity": 1.57}, "bottom": {"ionisation_energy": 6.51, "electron_affinity": 2.06}, "gap": 4.45}, "one-shot HSE06": {"top": {"ionisation_energy": 6.79, "electron_affinity": 1.1}, "bottom": {"ionisation_energy": 7.28, "electron_affinity": 1.58}, "gap": 5.69}}, "the_crystal's_edges": {"r²SCAN+rVV10": {"top": {"ionisation_energy": 6.52, "electron_affinity": 1.55}, "bottom": {"ionisation_energy": 7.01, "electron_affinity": 2.03}, "gap": 4.98}, "one-shot HSE06": {"top": {"ionisation_energy": 7.27, "electron_affinity": 1.04}, "bottom": {"ionisation_energy": 7.76, "electron_affinity": 1.53}, "gap": 6.23}}, "change_in_the_crystal's_ionisation_energy_from_the_bare_film_as_the_faces'_mean": {"r²SCAN+rVV10": -0.64, "one-shot HSE06": -0.63, "methods_agree_on_the_sign": "yes"}}, "r²SCAN+rVV10_structure": {"about": "Coordinations are Hoppe's effective ones, with their weighted bond lengths. An anion's charge is Bader's, with its hydrogens'. A face's anions are those down to 1.2 Å under its outer layer of cations.", "space_group_within_0.05_A": "P1", "its_cut_leaves_two_like_faces": false, "the_crystal": {"coordination": 6.8, "bond_A": 2.131, "bader_charge_e": 2.67, "anions": ["4 O on 3 cations at 2.10 Å, -1.32 e", "4 O on 4 cations at 2.17 Å, -1.34 e"]}, "layers_of_cations_from_the_top": {"coordination": [5.9, 6.8, 6.8, 6.8, 6.1], "bond_A": [2.11, 2.13, 2.131, 2.131, 2.135], "bader_charge_e": [2.64, 2.67, 2.67, 2.66, 2.64]}, "spacings_between_them_A": [2.926, 2.941, 2.932, 2.949], "their_changes_from_the_crystal's_percent": [-0.4, 0.1, -0.2, 0.4], "each_face's_anions_and_any_foreign_ones_inside": {"top": ["1 O on 2 cations at 2.00 Å, -1.28 e", "4 O on 3 cations at 2.14 Å, -1.33 e", "2 O on 4 cations at 2.17 Å, -1.33 e", "1 OH on 2 cations at 2.19 Å, -0.70 e"], "bottom": ["1 O on 2 cations at 2.02 Å, -1.28 e", "4 O on 3 cations at 2.16 Å, -1.33 e", "2 O on 4 cations at 2.18 Å, -1.34 e", "1 OH on 2 cations at 2.25 Å, -0.69 e"]}, "cell_A": [[7.108, 0.0, 0.0], [3.538, 6.319, 0.0], [0.0, 0.0, 29.8]], "fractional_positions": {"H": "0.2887 0.3079 0.7649; 0.3738 0.8414 0.2351", "O": "0.2416 0.2620 0.7391; 0.7320 0.9688 0.7272; 0.3061 0.8627 0.7197; 0.7878 0.3385 0.7178; 0.1386 0.6416 0.7041; 0.6656 0.6887 0.6770; 0.1281 0.1838 0.6658; 0.5019 0.2735 0.6645; 0.9261 0.9526 0.6385; 0.3936 0.6526 0.6279; 0.9854 0.5455 0.6243; 0.4688 0.9962 0.6199; 0.7986 0.3404 0.6033; 0.3259 0.3662 0.5783; 0.7909 0.8622 0.5680; 0.1709 0.9537 0.5653; 0.5801 0.6366 0.5391; 0.0467 0.3451 0.5303; 0.6465 0.2280 0.5265; 0.1285 0.6811 0.5208; 0.4574 0.0245 0.5053; 0.9869 0.0493 0.4801; 0.4502 0.5413 0.4692; 0.8228 0.6426 0.4664; 0.2387 0.3182 0.4404; 0.7030 0.0326 0.4324; 0.3112 0.9105 0.4284; 0.7898 0.3647 0.4220; 0.1145 0.7085 0.4098; 0.6471 0.7329 0.3794; 0.1070 0.2262 0.3701; 0.4854 0.3256 0.3667; 0.8846 0.0045 0.3443; 0.3370 0.7381 0.3391; 0.9764 0.5918 0.3287; 0.4411 0.0524 0.3236; 0.7585 0.4102 0.3026; 0.3071 0.4049 0.2774; 0.7703 0.9001 0.2717; 0.0725 0.0571 0.2713; 0.4325 0.7232 0.2555", "Hf": "0.9765 0.9990 0.7020; 0.9816 0.4730 0.6941; 0.4684 0.0192 0.6937; 0.4670 0.5499 0.6923; 0.6605 0.6775 0.6016; 0.6445 0.1668 0.6002; 0.1398 0.2169 0.5959; 0.1257 0.7085 0.5917; 0.3209 0.3570 0.5037; 0.3090 0.8463 0.4999; 0.7973 0.9039 0.4974; 0.7864 0.3908 0.4935; 0.9814 0.0386 0.4053; 0.9669 0.5335 0.4013; 0.4557 0.5863 0.3991; 0.4468 0.0756 0.3953; 0.6367 0.7340 0.3062; 0.1172 0.2754 0.3028; 0.6304 0.2051 0.3025; 0.1184 0.7716 0.2936"}}, "run_times": ["a crystal's r²SCAN+rVV10 relaxation in VASP, with steps from PET-MAD (12 atoms): 430 s on 8 vCPUs (AMD EPYC).", "a search of the faces with the learned potential PET-MAD, 5 runs (60 to 63 atoms): 342 to 617 s each on 16 vCPUs (AMD EPYC, Intel Xeon).", "a film's r²SCAN+rVV10 relaxation in VASP, with steps from PET-MAD, 6 runs (60 to 63 atoms): 554 to 1,066 s each on 16 vCPUs (AMD EPYC, Intel Xeon).", "relaxations with the learned potential PET-MAD, 3 runs (60 to 63 atoms): 34 to 90 s each on 8 vCPUs (AMD EPYC, Intel Xeon).", "a film's single points in VASP, in r²SCAN+rVV10, r²SCAN, PBEsol and the LDA, with Bader's charges by critic2, 2 runs (60 to 63 atoms): 958 to 1,357 s each on 16 vCPUs (AMD EPYC, Intel Xeon).", "a film's one-shot HSE06 single point in VASP, after one in r²SCAN+rVV10, 2 runs (60 to 63 atoms): 1,053 to 1,395 s each on 16 vCPUs (AMD EPYC).", "a crystal's single points in VASP, in r²SCAN+rVV10, r²SCAN, PBEsol and the LDA, with Bader's charges by critic2, 2 runs (12 atoms): 207 to 257 s each on 8 vCPUs (AMD EPYC).", "a crystal's one-shot HSE06 single point in VASP, after one in r²SCAN+rVV10, 3 runs (12 atoms): 124 to 188 s each on 8 vCPUs (AMD EPYC).", "a crystal's r²SCAN+rVV10 relaxation in VASP, with steps from PET-MAD (12 atoms): 473 s on 16 vCPUs (AMD EPYC).", "a crystal's single points in VASP, in r²SCAN+rVV10, r²SCAN, PBEsol and the LDA, with Bader's charges by critic2 (12 atoms): 176 s on 16 vCPUs (AMD EPYC).", "a molecule's r²SCAN+rVV10 relaxation in VASP, and its single points in the other functionals (3 atoms): 457 s on 16 vCPUs (AMD EPYC)."]}